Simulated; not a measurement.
{"formula": "Y2Rh2Cu", "space_group": "C2/c", "property": "optical response and colour of a metal", "method": {"name": "r²SCAN", "program": "dft", "known_error": "In our tests on 21 metals, its reflectance near 633 nm missed the measured one by 4 percentage points in the median, but by 19 to 28 in copper, TiN and AuAl₂, and in an earlier test by 38 in VN."}, "notes": ["The spectrum is that of independent particles, without local fields or spin–orbit coupling. The free electrons' damping isn't calculated, but taken as 0.1 eV. The transitions between bands are smeared by 0.1 eV, and their lifetimes, which would smooth peaks and dips, are left out.", "A reflectance is a flat surface's at normal incidence, and the colour is that of its mirror reflection in daylight. They and ε are means over polarisations. The film is free-standing and has that mean ε, and the sunlight is AM1.5G. The sphere is far smaller than the wavelength, and a value for a range is a mean over photon energy.", "r²SCAN puts the filled d bands of Cu too high, so any transitions from them begin too low, in a true metal by some tenths of an eV.", "The lowest plasmon is taken as the first energy at which ε₁ rises through zero with an ε₂ under 2, or under 5 if that zero is sharp. The strongest peak of energy loss can lie far higher. Over 8 eV ε₁ often grazes zero, so the plasmon can be many eV wide, and another zero could have counted. Its energy hasn't been tested against measurement."], "values": {"unscreened_plasma_energy_of_free_electrons_eV": 3.36, "least_unscreened_plasma_energy_over_polarisations_eV": 3.1, "polarisation_of_plasmon_and_onset": "in the direction in which the crystal conducts best", "lowest_plasmon_eV": 11.59, "interband_onset_eV": null, "reflectance_percent": {"450 nm": 51, "550 nm": 53, "633 nm": 53, "650 nm": 53}, "permittivity_at_633_nm": {"ε1": 2.5, "ε2": 21}, "interband_ε2": {"0.5 eV": 42, "0.75 eV": 40, "1 eV": 34, "1.25 eV": 29, "1.5 eV": 23, "2 eV": 21, "3 eV": 16, "5 eV": 6.8}, "colour_CIELAB": {"L*": 78, "a*": 0, "b*": 1, "C*": 1}, "sunlight_absorbed_by_an_opaque_piece_percent": 44, "daylight_through_a_10_nm_film_percent": 23, "width_of_hyperbolic_range_eV": 0.0, "absorption_of_a_small_sphere_in_water_um2_per_um3": {"400 to 700 nm": 14, "700 to 1350 nm": 5.2}, "mean_interband_ε2_from_800_to_2500_nm": 33}, "structure": {"cell": {"a": 9.943, "b": 5.305, "c": 7.587, "beta": 106.42}, "sites": [["Y", "8f", 0.147, 0.1443, 0.151], ["Rh", "8f", 0.1292, 0.3622, 0.5061], ["Cu", "4e", 0, 0.6699, 0.25]], "relaxed_in": "r²SCAN", "starting_structure": "a calculated one from the Alexandria database"}, "ground_state": {"method": "r²SCAN", "program": "dft", "energy_above_hull_meV_per_atom": 53, "magnetic_order": "none"}, "notes_on_the_results": {"notes": ["The free electrons' plasma energy is 3.36 eV (3.5 along b, 3.4 at 51° from a and 3.1 at 35° from c). The plasmon is given for light polarised in the direction in which the crystal conducts best. That polarisation's ε₁ first rises through zero at 0.63 eV, but with an ε₂ of 32 that is too damped to count as a plasmon. The lowest zero that is sharp, or has little loss, is the plasmon at 11.59 eV.", "For light polarised in the direction in which the crystal conducts best, the ε₂ of the transitions between bands is already over 1 at 0.3 eV, the lowest energy that is looked at, so no onset is given. A clear window, in which it stays under 1 just above the plasmon, is looked for only where the plasmon lies under 5 eV.", "At 633 nm, by axis, ε is −2.6 + 24i at 7° from c, 3.2 + 19i nearly perpendicular to the bc plane and 7.1 + 20i along b. Depending on the polarisation, the reflectance runs from 50 to 59%, a contrast of 9 points.", "The absorption of a small sphere of it in water has no strong, clear peak between 0.5 and 5 eV, but rises to 78 μm² per μm³ by 5 eV. The sphere's plasmon needs ε₁ near −3.5 and a small ε₂.", "From 0.47 eV to 3.26 eV, ε₁ is negative for one polarisation and positive for another. But to count as hyperbolic it has to be larger in size than ε₂ in both, and no such range is 0.05 eV wide. Within that stretch it comes nearest at 2.15 eV, where ε is −5.4 + 20i at 3° from c and 5.6 + 21i along b.", "The remaining notes are on the crystal's structure and ground state.", "Another structure of this formula, one from Alexandria in space group Immm, lies 26 meV per atom below the crystal."]}, "run_times": {"this_property": ["r²SCAN single point with independent-particle optics (10 atoms, 320 k-points, 160-point k-mesh for the optics, 172 bands, k·p interpolation between the k-points): 39 s on 16 vCPUs (AMD EPYC)."]}}